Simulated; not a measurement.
{"formula": "Fe3O4", "space_group": "Imma", "property": "band gap", "method": {"name": "HSE06, without phonons or spin–orbit coupling", "program": "dft", "known_error": "In our tests on 44 magnetic insulators of 3d metals, HSE06 missed the measured gap, mostly an edge of absorption, by 0.7 eV on average, and was usually too wide."}, "notes": ["The least direct gap is taken within one spin.", "HSE06 can hold up moments and open a false gap in a compound that is really a metal, as many with one d electron or a mixed valence are.", "Coordinates of k are in the reciprocal axes of the conventional cell.", "The remaining notes are on the crystal's structure and ground state.", "r²SCAN+U can choose the wrong magnetic order, or give one to a crystal that really has none.", "With a U, an order of the d orbitals can distort a crystal far more than it really does."], "values": {"band_gap_eV": 0.84, "gap_type": "indirect", "valence_top_at": "zone-boundary point k = (0, 0, 1)", "conduction_bottom_at": "Γ", "least_direct_gap_eV": 0.98, "least_direct_gap_at": "zone-boundary point k = (0, 0, 1)", "sizes_of_the_largest_moments_within_atomic_spheres_μB": {"Fe": 4.0}}, "measured": ["Measured on Fe3O4 (Fd-3m): ordered moment 3.82 μB (single crystal, for Fe, 298 K, A (tetrahedral) site, 1.2% Ti, room temperature uncertain).", "Measured on Fe3O4 (Fd-3m): ordered moment 4 μB (powder, for Fe, 298 K, A (tetrahedral) site, room temperature uncertain)."], "structure": {"cell": {"a": 5.914, "b": 5.979, "c": 8.506}, "sites": [["Fe", "4a", 0, 0, 0], ["Fe", "4c", 0.25, 0.25, 0.25], ["Fe", "4e", 0, 0.25, 0.6309], ["O", "8h", 0, 0.0041, 0.2382], ["O", "8i", 0.2358, 0.25, 0.9982]], "relaxed_in": "r²SCAN+U (U = 2.5 eV on Fe)", "starting_structure": "a measured one from the Crystallography Open Database"}, "ground_state": {"method": "r²SCAN+U", "program": "dft", "energy_above_hull_meV_per_atom": 0, "band_gap_eV": 0.46, "magnetic_order": "ferrimagnetic"}, "notes_on_the_results": {"notes": ["Both edges belong to the minority spin.", "The remaining notes are on the crystal's structure and ground state.", "The crystal's relaxation began in space group Fd-3m with 14 atoms in the primitive cell, and didn't keep that symmetry."]}, "run_times": {"this_property": ["HSE06 single point, 2 runs (14 atoms, 48 k-points, spin-polarised): 44 s to 4.0 min each on 16 vCPUs (AMD EPYC).", "PBEsol+U single point, 2 runs (14 atoms, 16 k-points, spin-polarised): 8 to 14 s each on 4 vCPUs (AMD EPYC).", "PBEsol+U search for the lowest filling of the orbitals (14 atoms, 16 k-points, spin-polarised, light settings): 53 s on 4 vCPUs (AMD EPYC).", "Together these used 80 vCPU-minutes."]}}